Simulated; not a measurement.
{"material": "amorphous Si₂₄Ag₂₀S₅₆", "nominal_atomic_percent": {"Ag": 20.0, "S": 56.0, "Si": 24.0}, "how_its_cells_were_made": "The learned potential PET-MAD-S 1.6 cooled 6 melts of about 100 atoms (starting temperature 1700 to 2000 K) at 18 to 22 K/ps, under 1 GPa and with its pressure corrected to DFT's, to 45% of their starting temperature, and then to 300 K in a few ps. VASP, in r²SCAN+rVV10 without spin, then relaxed each glass's atoms and volume at 0 K. The melts were cooled under a load, which was chosen to bring six trial glasses near their measured densities. So fast a quench leaves more disorder than a real glass has, and the composition may really crystallise or unmix.", "cell": "Number 6 of 6. One cell's values scatter about the glass's.", "atoms_in_the_cell": {"Ag": 20, "S": 56, "Si": 24}, "structure": {"method": "A learned potential's quench, last relaxed in r²SCAN+rVV10 by our DFT code.", "cubic_cell_side_angstrom": 12.954, "positions_angstrom": {"Ag": [[7.66, 12.87, 3.93], [4.41, 0.85, 2.58], [11.46, 5.38, 5.82], [0.28, 5.76, 1.87], [7.21, 5.93, 7.17], [3.45, 5.62, 5.86], [9.36, 7.1, 4.07], [11.18, 10.45, 11.72], [1.08, 11.93, 3.49], [10.88, 10.37, 5.33], [0.78, 8.92, 7.6], [12.24, 12.16, 9.24], [4.56, 3.4, 9.36], [11.5, 7.9, 0.33], [8.46, 0.26, 0.86], [7.39, 8.78, 5.44], [5.83, 2.97, 0.12], [12.78, 4.98, 11.93], [8.24, 4.06, 3.46], [9.98, 5.73, 8.43]], "S": [[6.19, 7.84, 12.33], [0.44, 0.53, 6.95], [0.06, 9.52, 1.88], [2.14, 7.64, 3.63], [3.52, 1.2, 6.08], [12.54, 3.63, 9.66], [2.02, 11.15, 8.45], [0.88, 10.44, 11.9], [9.11, 4.26, 6.1], [3.13, 7.82, 7.06], [5.74, 7.09, 9.1], [1.69, 3.83, 2.79], [6.13, 10.84, 10.94], [0.42, 10.07, 5.2], [8.5, 3.13, 8.95], [10.83, 5.2, 0.47], [9.08, 7.85, 7.12], [11.37, 10.32, 7.87], [7.85, 11.01, 7.85], [5.22, 2.97, 3.74], [1.76, 3.16, 12.4], [12.02, 2.1, 1.23], [5.16, 8.62, 4.17], [5.07, 4.63, 11.45], [11.61, 12.83, 4.05], [12.63, 0.57, 11.2], [6.96, 1.28, 6.2], [12.44, 7.49, 10.95], [10.12, 0.86, 7.05], [2.12, 0.4, 1.75], [2.56, 1.78, 9.34], [5.23, 4.19, 7.13], [6.04, 1.19, 9.96], [9.18, 12.81, 10.61], [5.23, 11.94, 4.1], [8.54, 5.93, 10.74], [7.57, 5.05, 0.99], [5.99, 0.57, 0.44], [10.09, 11.33, 0.98], [9.19, 8.07, 1.53], [3.18, 8.71, 10.65], [3.33, 12.4, 11.63], [12.45, 6.52, 7.83], [8.77, 10.51, 4.14], [4.45, 5.72, 2.01], [8.93, 2.57, 12.19], [11.95, 3.0, 4.64], [3.5, 10.22, 1.44], [11.82, 6.88, 3.81], [2.43, 5.57, 9.78], [9.02, 1.83, 2.87], [2.03, 7.16, 0.31], [6.7, 10.24, 1.33], [9.16, 9.44, 10.41], [7.1, 6.04, 4.45], [1.42, 3.98, 6.72]], "Si": [[8.08, 1.67, 10.41], [7.23, 7.21, 1.11], [5.43, 12.76, 11.51], [1.23, 2.23, 1.39], [11.76, 1.2, 5.74], [9.08, 4.74, 12.45], [9.46, 9.6, 8.24], [0.76, 5.02, 8.5], [2.08, 8.69, 1.82], [0.85, 2.14, 10.67], [11.1, 1.74, 3.09], [0.2, 8.53, 3.84], [2.44, 10.87, 10.39], [3.65, 4.58, 3.68], [7.96, 11.17, 9.96], [8.66, 2.42, 6.94], [5.89, 6.96, 3.0], [5.21, 2.55, 5.88], [1.21, 8.34, 11.64], [6.35, 6.18, 11.0], [5.18, 10.32, 2.85], [1.98, 2.0, 7.3], [3.56, 7.22, 8.95], [8.74, 10.16, 2.05]]}}, "density": {"method": "The volume that VASP's r²SCAN+rVV10 gave after the learned potential's quench.", "known_error": "It was about 4% under the measured density in 32 chalcogenide glasses and films.", "g_per_cm3": 3.53}, "thermal_conductivity": {"method": "Calculated by the harmonic theory of Allen and Feldman, in r²SCAN+rVV10 without spin, by our plane-wave PAW DFT code. That relaxed the cell's atoms again at its volume, to 0.003 eV/Å, and found its force constants by perturbation theory, at 420 eV and Γ. They were interpolated to 4×4×4 wavevectors, with the long-ranged forces of the Born charges. A mode's diffusivity sums its couplings to the others by the heat flux, and we gave that sum's delta function a Gaussian's standard deviation of 0.67 meV, which is four spacings of the lower half of the modes. The modes have Bose–Einstein statistics, and the structure is frozen at every temperature. Anharmonicity, the long free paths of sound waves, any electrons' heat and a film's interfaces are left out.", "known_error": "It usually reads low, and it failed its check on changes. For about 35 chalcogenide glasses and films at room temperature, it gave a median of about 0.75 of the measured value, and 0.6 to 1.15 for eight in ten. Most bulk selenides read about 0.7, as did Ge₂Sb₂Te₅, the best-measured film, while one laboratory's films and two Te-rich glasses mostly read high. It followed the changes among bulk Ge–Ga–Se glasses, but among like tellurides it did worse than assuming none. Other temperatures are unchecked, and many such glasses soften or crystallise below 600 K.", "at_300_k_w_per_m_k": 0.277, "along_x_y_and_z_at_300_k_w_per_m_k": [0.309, 0.259, 0.262], "by_temperature_w_per_m_k": {"100 K": 0.199, "150 K": 0.236, "200 K": 0.256, "250 K": 0.268, "300 K": 0.277, "400 K": 0.286, "500 K": 0.291, "600 K": 0.294}}, "dielectric_response": {"method": "Perturbation theory in r²SCAN+rVV10 by our DFT code, on one shifted k-point, with the ions' part from the harmonic modes at Γ. One soft mode can dominate that part in a cell.", "known_error": "These weren't checked against measurements, and defect levels in a quenched cell's gap can inflate them. In 99 chalcogenide cells the electronic constant was a median 6% above that of a method in VASP, and the static one 9%.", "electronic_dielectric_constant": 5.72, "static_dielectric_constant": 9.58, "mean_born_charges_e": {"Ag": 1.05, "S": -1.57, "Si": 2.78}}, "run_times": ["r²SCAN+rVV10 relaxation, perturbation theory with a field and Allen–Feldman sums in our DFT code (100 atoms): 698 s on 16 vCPUs (AMD EPYC)."]}